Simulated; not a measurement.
{"material": "amorphous Ge₄₃Sb₂₅Se₃₂", "family": "selector and phase-change alloys", "design": {"base": "Ge", "second": "Se", "second_percent": 32, "third": "Sb", "third_percent": 25, "fourth": null, "fourth_percent": 0}, "nominal_atomic_percent": {"Ge": 43.0, "Sb": 25.0, "Se": 32.0}, "method": "One cell of this glass, which learned potentials quenched from the melt and DFT then relaxed. One cell's values scatter about the glass's. The melts were cooled under a load, which was chosen to bring six trial glasses near their measured densities. So fast a quench leaves more disorder than a real glass has, and the composition may really crystallise or unmix. VASP then calculated the cells in r²SCAN+rVV10 at one k-point, without spin. A cell counts as relaxed if no force is over 0.15 eV/Å. A learned potential proposes how the ions follow a strain or a field, and directions in which it slides are pinned. That can leave one cell's modulus a fifth too high. The moduli are Voigt's averages, an upper bound. Neighbours are counted within 0.4 Å of the sum of their covalent radii but not across four-membered rings, and their means are over the atoms. The mean bond length averages each kind of bond's median. The formation energy is from the elements' crystals and molecules, whose runs had their own cutoff and k-meshes, with no correction. The electrons' responses are plain r²SCAN's. The spectrum is of independent electrons on a finer mesh, with the empty bands raised by HSE06's shift. Tauc's line is fitted where α is 100,000 to 400,000 per cm. The index is at 1550 nm, from that spectrum alone. The index leaves out the defects' absorption, below the Tauc gap or under 0.25 eV in r²SCAN. A nearly gapless cell's index can be a fifth from the others'.", "check_against_measurements": {"summary": "Against measurements on chalcogenide films and glasses, this method's mean error, and its root-mean-square error in a change, were: density 3% low and 4% (32 cases, and 1 with no value); Young's modulus 14% low and 20% (32 cases); index 7% high and 11% (18 cases); dielectric constant κ 4% high and 24% (8 cases, and 2 with no value); Tauc gap 22% low and 29% (27 cases). Over amorphous materials of all sorts, they were 1% high and 2% for 50 bond lengths, and 1% high and 13% for 53 coordination numbers. Between like materials the Tauc gap did no better than predicting no change. There were too few cases to judge dielectric constant κ. No formation energy or thermal conductivity was compared.", "properties": {"density": {"bar": "met", "least_change_taken_as_resolved": "10%"}, "Young's modulus": {"bar": "missed, with an error in a change of 20%, against a bar of 13% and 44% for predicting no change", "least_change_taken_as_resolved": "22%"}, "refractive index": {"bar": "missed, with an error in a change of 11%, against a bar of 3.5% and 22% for predicting no change", "least_change_taken_as_resolved": "13%"}, "mean bond length": {"bar": "missed, with an error in a change of 2.7% among films, against a bar of 2% and 22% for predicting no change", "least_change_taken_as_resolved": "4%"}, "mean coordination number": {"bar": "missed, with an error in a change of 13% (15% among films), against a bar of 10% and 69% for predicting no change", "least_change_taken_as_resolved": "17%"}}, "failed": {"Tauc gap, between like materials": "an error in a change of 29%, against a bar of 9% and 24% for predicting no change"}}, "atoms_in_the_cell": {"Ge": 42, "Sb": 24, "Se": 31}, "density_g_per_cm3": 5.24, "youngs_modulus_gpa": 41.796, "mean_coordination": 3.113, "mean_bond_length_angstrom": 2.564, "formation_energy_ev_per_atom": -0.024, "bulk_modulus_gpa": 27.115, "shear_modulus_gpa": 16.811, "failures": [], "structure_from_the_learned_potential": {"cubic_cell_side_angstrom": 13.844, "positions_angstrom": {"Ge": [[13.468, 12.144, 7.126], [9.911, 3.915, 4.456], [7.152, 11.783, 7.65], [2.587, 10.455, 2.538], [12.281, 13.162, 10.405], [3.107, 1.263, 6.658], [8.946, 2.402, 10.914], [5.492, 8.549, 9.436], [10.447, 11.6, 13.412], [0.824, 11.58, 1.178], [0.583, 13.039, 9.271], [5.709, 9.02, 5.219], [11.223, 5.311, 12.584], [5.309, 10.195, 7.509], [0.07, 3.796, 5.484], [0.607, 10.959, 12.673], [9.819, 11.231, 4.69], [1.422, 1.322, 8.437], [7.539, 9.802, 13.386], [13.693, 3.112, 7.855], [3.038, 12.865, 5.708], [1.052, 7.012, 3.802], [7.565, 7.595, 6.256], [10.421, 12.99, 8.896], [5.635, 6.419, 13.207], [11.292, 3.288, 10.997], [5.326, 1.448, 7.662], [6.816, 1.137, 5.752], [2.44, 1.901, 2.341], [1.472, 4.103, 10.977], [6.745, 3.592, 10.918], [5.911, 8.721, 2.53], [12.288, 4.831, 2.164], [5.712, 8.694, 11.973], [12.189, 11.167, 11.757], [8.487, 2.381, 2.804], [11.377, 9.265, 10.444], [8.716, 1.472, 13.161], [12.213, 1.122, 12.006], [8.647, 0.818, 9.096], [11.048, 7.874, 3.997], [10.471, 10.007, 6.761]], "Sb": [[1.805, 8.588, 12.404], [4.839, 0.751, 2.143], [10.885, 0.292, 0.433], [2.148, 12.789, 11.502], [1.447, 8.982, 9.599], [8.465, 13.553, 2.282], [6.74, 13.611, 13.752], [1.048, 9.581, 4.526], [2.584, 3.18, 4.772], [5.54, 3.947, 8.575], [0.279, 0.39, 1.499], [12.838, 10.108, 2.517], [3.513, 6.016, 3.564], [8.231, 4.431, 7.734], [9.27, 10.596, 9.019], [9.111, 1.93, 6.683], [6.257, 13.547, 9.44], [4.496, 12.05, 3.609], [6.023, 2.743, 3.81], [3.435, 6.902, 9.008], [9.945, 9.057, 0.468], [7.364, 12.444, 4.946], [12.971, 7.272, 9.479], [5.145, 3.929, 0.625]], "Se": [[11.466, 3.285, 8.583], [3.597, 8.372, 1.717], [0.72, 12.811, 5.063], [0.769, 1.002, 12.783], [7.446, 5.675, 11.788], [12.453, 2.965, 3.735], [10.156, 5.828, 2.687], [13.373, 6.415, 11.898], [13.799, 6.583, 1.716], [12.827, 9.814, 7.062], [13.573, 6.143, 5.596], [10.057, 7.613, 6.365], [7.111, 7.018, 1.321], [2.511, 3.844, 0.921], [11.676, 12.195, 3.533], [2.849, 2.06, 10.136], [11.471, 13.425, 6.778], [9.102, 9.358, 3.324], [3.915, 10.218, 12.339], [7.507, 7.479, 8.674], [12.338, 3.56, 0.234], [1.125, 4.926, 8.618], [3.38, 5.71, 11.313], [6.382, 10.834, 1.428], [3.2, 11.359, 7.592], [7.414, 5.321, 5.402], [8.344, 11.838, 12.149], [9.808, 8.131, 11.778], [3.964, 7.437, 5.717], [8.43, 3.449, 0.638], [5.177, 2.461, 12.348]]}}, "structure_relaxed_by_dft": {"cubic_cell_side_angstrom": 13.87, "positions_angstrom": {"Ge": [[13.465, 12.146, 7.22], [9.852, 3.961, 4.462], [7.129, 11.795, 7.822], [2.615, 10.452, 2.557], [12.236, 13.231, 10.507], [3.067, 1.215, 6.664], [9.018, 2.461, 10.865], [5.495, 8.557, 9.529], [10.5, 11.566, 13.51], [0.88, 11.611, 1.164], [0.508, 13.111, 9.353], [5.616, 9.308, 5.269], [11.189, 5.414, 12.619], [5.28, 10.184, 7.667], [0.117, 3.743, 5.452], [0.606, 10.978, 12.679], [9.884, 11.302, 4.683], [1.374, 1.351, 8.454], [7.549, 9.798, 13.413], [13.679, 3.155, 7.852], [3.013, 12.814, 5.817], [1.021, 7.055, 3.803], [7.512, 7.733, 6.231], [10.43, 13.013, 8.924], [5.772, 6.425, 13.191], [11.33, 3.391, 11.018], [5.309, 1.403, 7.669], [6.807, 1.051, 5.749], [2.522, 1.821, 2.384], [1.449, 4.078, 11.068], [6.738, 3.539, 10.876], [6.155, 8.655, 2.577], [12.287, 4.828, 2.193], [5.735, 8.702, 12.028], [12.185, 11.16, 11.79], [8.489, 2.336, 2.785], [11.428, 9.227, 10.432], [8.826, 1.447, 13.084], [12.19, 1.172, 12.15], [8.702, 0.854, 9.069], [11.059, 7.934, 3.986], [10.503, 10.016, 6.714]], "Sb": [[1.784, 8.56, 12.501], [4.87, 0.509, 2.101], [10.831, 0.224, 0.561], [2.164, 12.797, 11.508], [1.46, 8.954, 9.689], [8.175, 13.513, 2.176], [6.786, 13.655, 13.387], [1.024, 9.622, 4.535], [2.674, 3.146, 4.763], [5.459, 3.908, 8.55], [0.304, 0.396, 1.463], [12.879, 10.163, 2.477], [3.583, 6.299, 3.49], [8.138, 4.47, 7.705], [9.297, 10.606, 8.982], [9.078, 1.987, 6.648], [6.301, 13.658, 9.551], [4.478, 11.984, 3.736], [5.949, 2.606, 3.786], [3.465, 6.899, 9.07], [9.937, 8.942, 0.36], [7.407, 12.374, 5.098], [13.059, 7.172, 9.403], [5.239, 4.037, 0.655]], "Se": [[11.476, 3.604, 8.6], [3.673, 8.356, 1.705], [0.693, 12.847, 5.181], [0.838, 0.978, 12.813], [7.461, 5.649, 11.656], [12.408, 2.939, 3.752], [10.18, 5.882, 2.705], [13.34, 6.491, 11.894], [13.833, 6.562, 1.705], [12.856, 9.803, 7.131], [13.61, 6.119, 5.583], [10.055, 7.639, 6.354], [7.307, 6.934, 1.172], [2.576, 3.777, 0.939], [11.719, 12.276, 3.465], [2.838, 2.087, 10.155], [11.494, 13.45, 6.811], [9.129, 9.424, 3.29], [3.907, 10.203, 12.376], [7.498, 7.508, 8.661], [12.318, 3.618, 0.217], [1.147, 4.936, 8.706], [3.379, 5.725, 11.394], [6.362, 10.827, 1.351], [3.194, 11.459, 7.8], [7.362, 5.401, 5.377], [8.406, 11.793, 12.137], [9.803, 8.047, 11.687], [3.959, 7.551, 5.744], [8.466, 3.403, 0.569], [5.196, 2.495, 12.441]]}}, "run_times": ["melt and quench on a learned NEP in LAMMPS, and an anneal on PET-MAD-S 1.6, 6 runs (97 to 103 atoms): 904 to 1,416 s each on 4 vCPUs (AMD EPYC).", "r²SCAN+rVV10 relaxation in VASP, 6 runs (97 to 103 atoms): 463 to 1,242 s each on 16 vCPUs (AMD EPYC, Intel Xeon).", "r²SCAN response to a field in VASP, 3 runs (97 to 103 atoms): 1,578 to 3,289 s each on 16 vCPUs (AMD EPYC, Intel Xeon).", "r²SCAN+rVV10 force constants in VASP, 3 runs (97 to 103 atoms): 327 to 607 s each on 16 vCPUs (AMD EPYC, Intel Xeon).", "r²SCAN+rVV10 elastic constants in VASP, 6 runs (97 to 103 atoms): 616 to 996 s each on 16 vCPUs (AMD EPYC, Intel Xeon).", "HSE06 levels in VASP, 4 runs (97 to 103 atoms): 123 to 214 s each on 16 vCPUs (AMD EPYC, Intel Xeon).", "r²SCAN optical spectrum in VASP, 4 runs (97 to 103 atoms): 277 to 616 s each on 16 vCPUs (AMD EPYC, Intel Xeon).", "r²SCAN response to a field in VASP, with no result: 83 s on 16 vCPUs (Intel Xeon)."]}